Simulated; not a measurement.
{"formula": "Ta2O5", "space_group": "C2/c", "property": "point defect", "of": {"defect": "interstitial Al"}, "method": {"name": "HSE06 supercell at one k-point, with the atoms relaxed from where r²SCAN left them after a search in PBEsol, and corrected for its size, with r²SCAN's changes of energy in a larger supercell of 168 atoms", "program": "VASP 6.6.1, with our DFT code for the band gap and the permittivities, and pydefect 0.10.1 for the correction", "known_error": "This sort of defect wasn't checked systematically, but donors' levels deeper than 0.1 eV were 0.3 eV from measured ones on average, and anion vacancies' 0.5 eV; those tests had no larger supercell and no relaxation in the hybrid. This method failed a later check on impurities of many sorts, though it would have passed without the cases in Ge. It missed 11 of 52 measured levels, and we allowed at most a fifth. With each missed one put at a band edge, it was off by 17% of the gap on average, and a guess of mid-gap by 24%. That leaves out 54 more, which it hadn't settled or hadn't been run for. Of the 33 in hosts other than Ge it missed 2, and was off by 9%, against that guess's 24%."}, "notes": ["Charges from +3 to +1 were calculated, in a supercell of 70 atoms whose images lie 9.7 Å apart. There, at one mean-value k-point, away from Γ, VASP relaxed 20 defect structures with PBEsol, and then, with r²SCAN, the best at each charge that the defect held. A relaxation stops, often at its first step in the second functional, once it is predicted to gain under 4 meV more in the first or 8 meV in the second, and that gain is counted. One that runs out of steps may have up to 50 meV left. The size correction (after Kumagai and Oba) uses a static permittivity of 20 to 47 by axis.", "Each charge's spin was chosen at a k-point that splits degenerate levels, and in PBEsol unless another came close there, so a higher one may be the true one. Only its likeliest places were calculated, so a lower one may have been missed. Only the nearest neighbours are listed, so longer bonds may be left out.", "In such a compound of Ta, HSE06's gap may be too wide as well as too narrow, and the levels' depths err with it.", "The remaining notes are on the crystal's structure and ground state.", "In a wide-gap oxide of Ti, V, Nb, Ta, Mo or W, the gap in r²SCAN is typically 0 to 15% below the measured edge of absorption, by our tests."], "caution": "Some of these results are doubtful; see the notes after them.", "structure": {"cell": {"a": 12.82, "b": 4.867, "c": 5.534, "beta": 103.83}, "sites": [["Ta", "8f", 0.1403, 0.2463, 0.2653], ["O", "4e", 0, 0.1032, 0.25], ["O", "8f", 0.1103, 0.4452, 0.975], ["O", "8f", 0.2049, 0.0707, 0.6276]], "relaxed_in": "r²SCAN", "starting_structure": "a calculated one from the Open Quantum Materials Database"}, "values": {"host_band_gap_eV": 4.7, "stable_charges": null, "transition_levels": [{"charges": "+3/+2", "above_valence_band_eV": 4.17, "below_conduction_band_eV": 0.54}, {"charges": "+2/+1", "above_valence_band_eV": null, "below_conduction_band_eV": null}, {"charges": "+1/0", "above_valence_band_eV": null, "below_conduction_band_eV": null}], "capture_of_a_carrier": {"charge_before": 2, "captures": "hole", "zero_phonon_line_eV": 4.17, "relaxation_energy_eV": 0.84, "mean_phonon_energy_meV": 84, "huang_rhys_factor": 9.9, "classical_barrier_to_nonradiative_capture_eV": 3.3, "emission_peak_if_radiative_eV": 3.33, "emission_width_at_300_K_eV": 0.65}}, "ground_state": {"method": "r²SCAN", "program": "our DFT code", "energy_above_hull_meV_per_atom": 0, "magnetic_order": "none"}, "notes_on_the_results": {"notes": ["VASP then relaxed the perfect cell and three of the defect's structures in HSE06, on the same lattice. The perfect cell's atoms moved by up to 0.04 Å, which gained 0.08 eV, and the defect's structures were given the same moves beforehand. The valence-band top is the perfect cell's highest level, moved by r²SCAN's step from its k-point to the true top. The gap of 4.70 eV is HSE06's by our DFT code on r²SCAN's structure, plus the 0.01 eV by which relaxing widened it at the cell's k-point. These values leave out spin–orbit coupling, which narrows the ground state's gap by 0.04 eV.", "With r²SCAN, VASP also relaxed the states that are stable or nearly so in a larger supercell, of 168 atoms whose images lie 12.8 Å apart, and corrected them likewise. That changed their energies by +0.13 eV at +3 and 0.00 eV at +2. HSE06 wasn't run in that cell, and its energies at those charges are given the same changes. A still larger cell might move a level by up to as much again, either way.", "As the Fermi level rises through the gap, the defect's charge seems to go from +3 to +2, then +1, then 0. (+3/+2) lies 4.17 eV above the valence-band top and 0.54 eV below the conduction-band bottom. (+2/+1) isn't settled: at a charge of +1, a further electron may well be held like the one before it, but this method can't show by how much. (+1/0) isn't settled: at a charge of +1, a further electron may well be held like the one before it, but this method can't show by how much. It isn't known whether the defect can turn negative.", "Counting from the valence-band top, the study from r²SCAN's energies, in HSE06's gap of 4.69 eV on r²SCAN's structure, has (+3/+2) at 3.99 eV; (+2/+1) not settled; (+1/0) not settled. That study's energy at a charge of +2 isn't plain r²SCAN's, whose self-interaction tends to spread a carrier. The trapped electron's energy is taken from its orbital, as calculated in the same structure without that carrier. Not all of that study's levels are settled.", "At a charge of +3, it has 6 O at 1.85 to 2.06 Å. At a charge of +2, with one unpaired electron and 71% of the atoms' spin on one Ta, it has 6 O at 1.84 to 2.10 Å.", "At a charge of +1 it can rearrange, but the best such structure that was found misses being stable by 0.70 eV where it comes nearest: it has 6 O at 1.81 to 1.98 Å.", "The defect's own relaxation in HSE06 gained 0.02 eV at +3, 0.02 eV at +2 and 0.10 eV at +1. With self-interaction taken out, the study in r²SCAN traps an electron 0.71 eV from the conduction-band bottom, at a charge of +2. Methods can differ by half an eV or more on such a carrier, even on one structure.", "At a charge of +2 the defect can capture a hole from the valence-band top, which frees 4.17 eV. The atoms then move, by 1.8 amu^½ Å in mass-weighted distance, and give 0.84 eV to phonons, so the emission peaks at 3.33 eV. Of that relaxation, 0.31 eV is the correction for the cell's size, mostly for the ions' polarisation beyond it. The motion and its forces are only those within the cell. By the forces that set off that motion, the phonons' mean energy is 84 meV, and so the Huang–Rhys factor is 9.9. That makes the band 0.63 eV wide at half its height in the cold, and 0.65 eV at 300 K. The two states' parabolas cross 3.3 eV up, which is the classical barrier to capture without light. Any error in HSE06's gap passes into these energies. Stiff modes rule the phonons' mean energy, so the Huang–Rhys factor is a lower bound. In our one test, HSE06 put the emission of C in GaN 0.6 eV too low.", "These further numbers aren't settled. By HSE06's own states, at +3, +2 and +1, (+2/+1) lies 0.58 eV inside the conduction band.", "This defect has no settled list of stable charges in HSE06 or DD-RSH-CAM, so the functionals aren't compared on those, or on whether it has donor or acceptor levels. The one level that can be compared is (+3/+2): r²SCAN, HSE06 and DD-RSH-CAM put it 85%, 89% and 83% of the way up their gaps, and differ by 6% of the gap. Levels that aren't settled in r²SCAN, HSE06 or DD-RSH-CAM are left out of this comparison, and the functionals may differ more on those. These results aren't independent: each hybrid starts from r²SCAN's structures and spins and tries no other charge, and r²SCAN takes HSE06's band edges.", "Across a series of dopants between the atoms in this crystal, r²SCAN, HSE06 and DD-RSH-CAM mostly agree on the trend of the levels that all three give as values. Among 7 dopants, 13 pairs of those levels have the same charges and lie at least 5% of the gap apart in some functional, and all three put 11 of these pairs in the same order. That leaves out any level that one of them doesn't settle, on which they may agree less. On whether a dopant can turn positive, negative, both or neither anywhere in the gap, they agree for 6 of the 6 whose stable charges all three give."]}, "run_times": {"this_property": ["Our DFT code, r²SCAN single point (14 atoms, 60 k-points): 4 s on 4 vCPUs (AMD EPYC).", "Our DFT code, HSE06 single point with band energies (14 atoms, 36 k-points, bands at 7 k-points): 61 s on 16 vCPUs (AMD EPYC).", "Our DFT code, r²SCAN single point with band energies (14 atoms, 120 k-points, bands at 4 k-points): 8 s on 4 vCPUs (AMD EPYC).", "Our DFT code, r²SCAN DFPT Γ-point phonons, permittivity and Born charges with their ground state (14 atoms, 60 k-points, further k-points of its own for the field's response): 23 s on 16 vCPUs (AMD EPYC).", "pydefect, finite-size charge corrections, 34 runs: 1 to 4 s each on 4 vCPUs, summing to 79 s.", "Its runs, timed or not, include those on the perfect crystal, and the semilocal search for the defect's structures."]}}